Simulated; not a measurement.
{"formula": "La2O2(SO4)", "space_group": "C2/c", "property": "sound speeds, the Debye temperature, and rough estimates of the thermal conductivity", "method": {"name": "Christoffel's equation for sound, starting from the crystal as relaxed in optB86b-vdW", "program": "VASP 6.6.1", "run_in": "optB86b-vdW", "by_quantity": ["Debye temperature, longitudinal speed of sound, transverse speed of sound: optB86b-vdW, from the elastic constants"], "in_general": "The elastic constants, from strained cells in the ground state's own method, give the speeds and the Debye temperature. Cahill's model gives the conductivity of a glass, and Slack's formula a rough one for the crystal, with no scattering calculated and the anharmonicity guessed from Poisson's ratio. In our test on 51 measured crystals, with r²SCAN's elastic constants, Slack's was typically off by a factor of 2.6, either way. The ground state's own program gives the stresses. Our own scripts fit the elastic constants to them, and apply the published formulas."}, "structure": {"cell": {"a": 14.362, "b": 4.28, "c": 8.372, "beta": 107.07}, "sites": [["La", "8f", 0.1673, 0.0063, 0.0837], ["S", "4e", 0, 0.4433, 0.25], ["O", "8f", 0.0011, 0.2377, 0.3957], ["O", "8f", 0.09, 0.363, 0.7935], ["O", "8f", 0.247, 0.4865, 0.6235]], "relaxed_in": "optB86b-vdW", "starting_structure": "a calculated one from the Materials Project"}, "values": {"longitudinal_sound_speed_of_a_polycrystal_in_km/s": 5.52, "shear_sound_speed_of_a_polycrystal_in_km/s": 2.77, "Debye_mean_of_the_sound_speeds_in_km/s": 3.09, "highest_sound_speed_in_any_direction_in_km/s": 5.79, "lowest_sound_speed_in_any_direction_in_km/s": 2.38, "acoustic_impedance_of_a_polycrystal_in_MRayl": 30.2, "Debye_temperature_from_the_elastic_constants_in_K": 385, "least_lattice_thermal_conductivity_at_300_K_by_Cahill's_model_in_W/(m_K)": 0.95, "lattice_thermal_conductivity_at_300_K_by_Slack's_formula_in_W/(m_K)": 2.3}, "notes_on_the_results": {"notes": ["Sound, from the elastic constants by VASP's optB86b-vdW: in a polycrystal 5.52 km/s lengthwise and 2.77 in shear, from a bulk modulus of 111 GPa, a shear modulus of 42.1 GPa and a density of 5.48 g/cm³. Its acoustic impedance is 30.2 MRayl.", "The three waves' speeds in km/s are 5.41, 2.78 and 2.49 along a; 5.48, 3.41 and 2.44 along b; 5.46, 3.41 and 2.98 along c. Over all directions they range from 2.38 to 5.79.", "Debye temperature: 385 K, from a mean speed of 3.09 km/s, which is over the single crystal's directions and weights the slowest waves most.", "Cahill's model gives 0.95 W/(m K) at 300 K for the conductivity that its lattice would have as a glass, which is roughly the least that it could have.", "Slack's formula gives 2.3 W/(m K) at 300 K, for 18 atoms in the primitive cell and a Grüneisen parameter of 1.99, which is only guessed from Poisson's ratio, 0.33. No scattering of phonons was calculated."]}, "run_times": {"this_calculation": ["The learned potential PET-OMat, finite-difference Hessian to precondition DFT's relaxation, 9 runs (18 atoms): 12 to 14 s each on 4 vCPUs (AMD EPYC), summing to 2.0 min.", "VASP, optB86b-vdW relaxation in a fixed cell for the elastic constants, 9 runs (18 atoms, 80 k-points): from 2.8 min (2 steps) to 9.8 min (4 steps) on 32 vCPUs, summing to 59 min.", "Together these used 32 vCPU-hours."]}}